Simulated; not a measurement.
{"formula": "TlScP2Se7", "space_group": "C2", "property": "refractive index and optical absorption", "method": {"name": "r²SCAN+rVV10 by independent particles, moved to HSE06's gap, without excitons, local fields, phonons or spin–orbit coupling", "program": "dft", "known_error": "In our tests on 54 crystals with direct gaps over 1.2 eV, it missed the refractive index measured below the gap by 3% on average, while Abbe numbers were about a quarter too high, and absorption near the edge was often only half the measured."}, "notes": ["Local fields, which are strong in a molecule or a molecular ion, would lower the index most along its bonds, and can halve the birefringence. If p, d or f levels of Tl form a band edge, spin–orbit coupling mixes them, which can brighten a weak or forbidden transition, though not one that parity forbids, and can shrink the spread between polarisations.", "The onsets share the error of HSE06's gap. In our tests on 150 semiconductors to which it gave 1 to 4 eV, HSE06 missed the measured gap by 0.3 eV on average, and was up to about 1 eV too narrow in ionic ones.", "The remaining notes are on the crystal's structure and ground state.", "The gap in r²SCAN+rVV10 is typically 20 to 30% too narrow, by our tests."], "structure": {"cell": {"a": 9.155, "b": 10.287, "c": 6.724, "beta": 100.4}, "sites": [["Tl", "2a", 0, 0, 0], ["Sc", "2b", 0, 0.5718, 0.5], ["P", "4c", 0.2021, 0.9241, 0.5873], ["Se", "2b", 0, 0.06, 0.5], ["Se", "4c", 0.1479, 0.7545, 0.7569], ["Se", "4c", 0.1557, 0.5519, 0.2024], ["Se", "4c", 0.1981, 0.3898, 0.6784]], "relaxed_in": "r²SCAN+rVV10", "starting_structure": "a guess, made by putting other elements into another crystal's structure, and relaxing or resizing it with learned potentials"}, "values": {"refractive_index_at_long_wavelengths": 2.59, "electronic_permittivity": 6.73, "refractive_index_at_589_nm": 2.9, "refractive_index_at_589_nm_by_polarisation": {"nearly perpendicular to the ab plane": 2.82, "along b": 2.82, "at 3° from a": 3.05}, "birefringence_at_long_wavelengths": 0.11, "birefringence_at_589_nm": 0.229, "abbe_number": null, "onset_of_direct_absorption_at_1_per_μm_eV": 2.29, "onset_above_band_gap_eV": 0.03, "onset_of_direct_absorption_at_10_per_μm_eV": 2.72, "direct_absorption_at_589_nm_per_μm": 0, "efficiency_of_an_ideal_solar_cell_0.5_μm_thick_by_direct_absorption_percent": 15.6}, "ground_state": {"method": "r²SCAN+rVV10", "program": "dft", "energy_above_hull_meV_per_atom": 0, "magnetic_order": "none"}, "notes_on_the_results": {"notes": ["Every transition is moved up by 0.57 eV, which makes the least direct gap 2.26 eV, as in HSE06. That is also its band gap.", "The transition across r²SCAN+rVV10's least direct gap, at Γ, is weak: its Kane energy 2|p|²/m is 0.93 eV, as a mean over polarisations. The first transition at that point whose mean Kane energy is 1 eV or more lies 1.75 eV higher.", "Some polarisation reaches 1 per μm at 2.26 eV, and at 2.53 eV all of them do, a spread of 0.28 eV. The first polarisation lies nearly perpendicular to the bc plane and the last at 5° from c, 79° apart.", "Up to 9 eV, the mean ε₂, smoothed by 0.1 eV, has peaks of 8.2 at 3.9 eV and 8.6 at 5.3 eV.", "The mean index rises by 0.4285 from 656 to 486 nm, for an Abbe number of 4.4, which doesn't count, since the crystal absorbs at or near those wavelengths.", "Sunlight (AM1.5G) offers 9.7 mA/cm² above the band gap of 2.26 eV, of which a film 500 nm thick on a mirror, with no reflection at its front, absorbs 8.7. With only the radiative loss of a perfect absorber with that gap, a film's efficiency would be 15.6%."]}, "run_times": {"this_property": ["HSE06 single point with band energies (11 atoms, 36 k-points, bands at 5 k-points): 47 s on 16 vCPUs (Intel Xeon).", "r²SCAN+rVV10 single point with independent-particle optics (11 atoms, 54 k-points, 134 bands, k·p interpolation between the k-points): 1.9 min on 4 vCPUs (Intel Xeon).", "r²SCAN+rVV10 single point with independent-particle optics (11 atoms, 54 k-points, 1 k-point for the optics, 26 empty bands): 2.0 min on 4 vCPUs (Intel Xeon).", "Together these used 28 vCPU-minutes."]}}